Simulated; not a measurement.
{"formula": "Ca3GeO", "space_group": "Pm-3m", "property": "barrier to an ion's migration", "of": {"ion": "O", "charge": -2, "mechanism": "vacancy", "path": "the easiest"}, "method": {"name": "r²SCAN in a supercell, on paths from nudged elastic bands in the learned potential PET-MAD", "program": "The DFT code, with UPET 0.3.1 and ASE 3.30 for the paths", "known_error": "For doubly charged ions in crystals without moments we have compared only four barriers with measurements, which plain r²SCAN missed by 0.1 to 0.3 eV, three of them too low; the highest of those barriers is about 2.7 eV."}, "notes": ["The barrier is the least energy, above the lowest form of one isolated vacancy, at which the hops that were found join into an endless path. The energy to make the vacancy, its binding to other defects, and zero-point motion are left out.", "The potential's own values and the size corrections come from structures that the learned potential PET-MAD relaxed and DFT didn't. The potential was trained on r²SCAN, and has no notion of charge.", "Each energy has its own size correction, for the strain between the defect and its periodic copies, which the potential finds in a cell of 320 atoms.", "The search follows a limited number of forms and hops, and can miss a lower path.", "Fixed settings of the search for hops, unless a run says otherwise: BFGS relaxes the defect's forms to 0.015 eV/Å or for 150 steps, whichever comes first. A band starts with 5 to 9 images between its ends, and has springs of 1 eV/Å² and the improved tangent. FIRE moves it to 0.3 eV/Å or for 25 steps, and then, with its top image climbing and looser limits for the others, to 0.04 eV/Å or for 80 steps. A band that passes a resting place is split there. A top image that hasn't settled is then moved on its own, by BFGS. A hop is given up if its ends relax to other places, if over 0.12 eV/Å is left on its top image, or if an atom jumps over 2.2 Å between images. In a larger cell BFGS relaxes each form and saddle to 0.01 eV/Å or for 110 steps, with a saddle kept from moving along its band. Any band still running 120 minutes into the search is stopped, and so is any relaxation at 180 minutes.", "Fixed settings of DFT's correction of a hop: it takes up to 10 quasi-Newton steps, which start from the potential's force constants and move no atom over 0.2 Å. They end once the next is predicted to change the energy by under 0.02 eV, or 0.06 after the last that is allowed, and that change is added. A saddle whose first forces reach 0.15 eV/Å (rms) is also tested by a step off it.", "The remaining notes are on the crystal's structure and ground state.", "A measured crystal that otherwise matches it is reported with a distortion to a lower symmetry, which the calculated one lacks."], "caution": "Some of these results are doubtful; see the notes after them.", "structure": {"cell": {"a": 4.704}, "sites": [["Ca", "3c", 0, 0.5, 0.5], ["Ge", "1a", 0, 0, 0], ["O", "1b", 0.5, 0.5, 0.5]], "relaxed_in": "r²SCAN", "starting_structure": "a calculated one from the Materials Project"}, "values": {"barrier_eV": 3.98, "path_crosses_the_crystal": "in all three directions", "hops_calculated_in_DFT": [{"between": "two O sites", "length_Å": 4.7, "direction": "along ⟨100⟩", "saddle_above_the_lowest_form_eV": 3.98}], "neighbours_of_the_moving_ion": {"at_the_limiting_saddle": "1 Ge at 2.01 Å and 4 Ca at 2.28 to 2.53 Å", "nearest_other_atom_there": "Ge at 3.27 Å", "nearest_Ge_there_had_they_not_moved": "1.66 Å", "nearest_Ge_when_it_is_on_its_lattice_site": "8 at 4.07 Å"}, "size_correction_in_the_barrier_eV": 0.16, "by_the_learned_potential_alone": {"barrier_eV": 4.32, "energies_along_the_limiting_hop_without_size_correction_eV": [0.0, 0.16, 2.78, 3.74, 4.14, 4.06, 4.1, 4.16, 3.89, 0.22, 0.0], "limiting_hop_bows_by_Å": 2.6}}, "ground_state": {"method": "r²SCAN", "program": "dft", "energy_above_hull_meV_per_atom": 0, "magnetic_order": "none"}, "notes_on_the_results": {"notes": ["The supercell has 80 atoms and repeats every 13.3 Å, with the crystal's lattice held. The vacancy is made by removing O²⁻, against a uniform background charge, so no polaron goes with it. The crystal's gap is too narrow to tell whether the vacancy keeps that charge, or passes some of it to the bands.", "In PET-MAD the perfect supercell is slightly unstable: relaxed from small random shifts, its atoms end up to 0.26 Å from their sites, and its energy falls by 5.0 meV per atom, or 0.40 eV in all. The hops are those of the distorted supercell, with one of each kind standing for the rest.", "As the potential relaxes it, the path of the 3.98 eV hop bows 2.6 Å, so there may be other ways between its ends, which weren't followed.", "In the potential, and before any correction for the cell's size, the limiting hop has a resting place on the way, 0.10 eV below the saddle.", "On the potential's vacancy and saddle, r²SCAN found forces of 0.07 eV/Å (rms). Relaxing them in r²SCAN moved atoms by up to 0.08 Å. That took 1 step for the vacancy and 1 step for the saddle.", "The potential's own barrier is rough, as any over 3 eV is, since a potential learns few cells that are so squeezed.", "In the supercell the potential has 4.16 eV for the saddle that limits its own easiest path, and on the same structures, with no atom moved, a second potential, PET-OMat, has 3.67 eV.", "The remaining notes are on the crystal's structure and ground state.", "In r²SCAN, a gap as narrow as this crystal's is often half the real one, or less."]}, "run_times": {"this_property": ["The learned potential PET-MAD, relaxations and nudged elastic bands for a vacancy's hops (79 atoms, at least 1 path, minima and saddles relaxed again with 319 atoms): 11 min on 16 vCPUs (AMD EPYC).", "The learned potential PET-MAD, finite-difference Hessian to precondition DFT's steps, 2 runs (79 atoms): 84 s each on 4 vCPUs (AMD EPYC).", "r²SCAN single point, 4 runs (79 atoms, 4 k-points, charged cell): 34 to 60 s each on 16 vCPUs (Intel Xeon), summing to 3.1 min.", "Together these used 4.0 vCPU-hours."]}}